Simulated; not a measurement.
{"formula": "Sr2Ca3Si7", "space_group": "P-62m", "property": "optical response and colour of a metal", "method": {"name": "r²SCAN", "program": "dft", "known_error": "In our tests on 21 metals, its reflectance near 633 nm missed the measured one by 4 percentage points in the median, but by 19 to 28 in copper, TiN and AuAl₂, and in an earlier test by 38 in VN."}, "notes": ["The spectrum is that of independent particles, without local fields or spin–orbit coupling. The free electrons' damping isn't calculated, but taken as 0.1 eV. The transitions between bands are smeared by 0.1 eV, and their lifetimes, which would smooth peaks and dips, are left out.", "A reflectance is a flat surface's at normal incidence, and the colour is that of its mirror reflection in daylight. They and ε are means over polarisations. The film is free-standing and has that mean ε, and the sunlight is AM1.5G. The sphere is far smaller than the wavelength, and a value for a range is a mean over photon energy. The dip is the lowest clear local minimum from 390 to 750 nm, and its place is only rough.", "The lowest plasmon is taken as the first energy at which ε₁ rises through zero with an ε₂ under 2, or under 5 if that zero is sharp. The strongest peak of energy loss can lie far higher. Over 8 eV ε₁ often grazes zero, so the plasmon can be many eV wide, and another zero could have counted. Its energy hasn't been tested against measurement."], "caution": "Some of these results are doubtful; see the notes after them.", "structure": {"cell": {"a": 8.99, "c": 4.016}, "sites": [["Sr", "2c", "1/3", "2/3", 0], ["Ca", "3g", 0.2525, 0, 0.5], ["Si", "1a", 0, 0, 0], ["Si", "3f", 0.7353, 0, 0], ["Si", "3g", 0.5876, 0, 0.5]], "relaxed_in": "r²SCAN", "starting_structure": "a guess, made by putting other elements into another crystal's structure, and relaxing or resizing it with learned potentials"}, "values": {"unscreened_plasma_energy_of_free_electrons_eV": 2.49, "least_unscreened_plasma_energy_over_polarisations_eV": 1.14, "polarisation_of_plasmon_and_onset": "along c", "lowest_plasmon_eV": 13.36, "interband_onset_eV": null, "reflectance_percent": {"450 nm": 42, "550 nm": 36, "633 nm": 35, "650 nm": 35}, "permittivity_at_633_nm": {"ε1": 9.7, "ε2": 8.8}, "dip_in_reflectance": {"wavelength_nm": 670, "reflectance_percent": 34}, "interband_ε2": {"0.5 eV": 18, "0.75 eV": 24, "1 eV": 14, "1.25 eV": 10, "1.5 eV": 9.6, "2 eV": 9.0, "3 eV": 16, "5 eV": 8.2}, "colour_CIELAB": {"L*": 67, "a*": 0, "b*": -7, "C*": 7}, "sunlight_absorbed_by_an_opaque_piece_percent": 58, "daylight_through_a_10_nm_film_percent": 37, "width_of_hyperbolic_range_eV": 0.21, "absorption_of_a_small_sphere_in_water_um2_per_um3": {"400 to 700 nm": 9.9, "700 to 1350 nm": 7.5}, "mean_interband_ε2_from_800_to_2500_nm": 15}, "ground_state": {"method": "r²SCAN", "program": "dft", "energy_above_hull_meV_per_atom": 0, "magnetic_order": "none"}, "notes_on_the_results": {"notes": ["The free electrons' plasma energy is 2.49 eV (1.1 across c and 4.0 along c). The plasmon is given for light polarised along c, where the crystal conducts best. That polarisation's ε₁ first rises through zero at 0.92 eV, but with an ε₂ of 7.4 that is too damped to count as a plasmon. The lowest zero that is sharp, or has little loss, is the plasmon at 13.36 eV.", "Up to 8 eV, the mean ε₂ of the transitions between bands has local peaks of 26 at 0.7 eV and 19 at 3.2 eV. For light polarised along c, the ε₂ of the transitions between bands is already over 1 at 0.3 eV, the lowest energy that is looked at, so no onset is given. A clear window, in which it stays under 1 just above the plasmon, is looked for only where the plasmon lies under 5 eV.", "At 633 nm, depending on the polarisation, it reflects 38% across c and 29% along c, a contrast of 9 points.", "Between 0.5 and 5 eV, a small sphere of it in water absorbs with its most prominent peak at 1.72 eV, where its cross-section for each volume is 9.0 μm² per μm³ and ε is 1.6 + 8.6i for the polarisation that absorbs most. By 5 eV that cross-section has risen further, to 68. The sphere's plasmon needs ε₁ near −3.5 and a small ε₂.", "From 0.3 eV, the lowest energy that is looked at, to 0.51 eV the crystal is hyperbolic: ε₁ is negative for one polarisation and positive for another, and in both larger in size than ε₂. The loss matters least at 0.36 eV, where ε is 28 + 23i across c and −97 + 35i along c. Its upper end is set by the positive ε₁, and just beyond it ε is 28 + 28i across c.", "Its free electrons move almost only along one direction. Such a metal often opens a gap by a Peierls distortion, which needs a larger cell or less symmetry than the relaxation allows."]}, "run_times": {"this_property": ["r²SCAN single point with independent-particle optics (12 atoms, 275 k-points, 104 empty bands, k·p interpolation between the k-points): 37 min on 4 vCPUs (AMD EPYC)."]}}